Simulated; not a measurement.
{"property": "XPS core-level shifts at a defect", "host": "bixbyite In₂O₃", "formula": "In2O3", "space_group": "Ia-3", "defect": "Ti on a site of In", "symbol": "Ti_In(+1)", "charge": 1, "series": ["Core-level shifts of the host's atoms around a guest on a site of In in bixbyite In₂O₃"], "method": "Every value is calculated by DFT, and not measured, in the plane-wave PAW program VASP 6.6.1. The cell has 160 sites, on a lattice from r²SCAN in our DFT code, with one mean-value k-point, a cutoff of 410 eV and the PAW files In_d, O and Ti_sv. The start is the lowest state of this charge in an earlier search of many sites, shapes and spins, in r²SCAN and HSE06. Its relaxation is in the meta-GGA r²SCAN, as a closed shell. That state's bonds, charges and core levels are used to choose at most three atoms, within 5.5 Å of the defect. On that structure, r²SCAN, the screened hybrid HSE06 and the GGA PBEsol give each one's binding energy as the difference of two total energies (ΔSCF), without and with a whole core hole. Its electron leaves the cell, the valence electrons relax, and the atoms and the other core electrons are held. The hole has no spin, and there is no spin–orbit coupling. Such an energy holds a constant of the PAW file, so only its shift is given, from a reference in the same supercell. Our own code aligns each cell with the perfect one by its far atoms' core levels, and takes out the potential of a charged defect's images, as Kumagai and Oba's point charges (Phys. Rev. B 89, 195205) in the crystal's calculated static permittivity. Bader charges are from critic2, with the smooth valence density summed in the whole density's basins, so they can differ from all-electron ones. The warm-ups start from neutral atoms' density, which in a charged cell draws a harmless warning from VASP's mixer (BRMIX).", "definitions": "A positive shift is to a higher binding energy. It's that between two peaks of one sample, with one Fermi level, in the limit of few defects. A defect that moves the Fermi level also moves all the peaks together, which isn't counted. A charged defect's own potential is counted, with no screening by free carriers or by a nearby defect of the other sign. The initial-state part is from the Kohn–Sham core level in the ground state, and the screening part is the rest, which is negative where the electrons screen the hole better than at the reference. The final state is the one that an SCF with a closed shell reached, and there are no satellites, widths or intensities. Few atoms lie beside a dilute defect, so a shift doesn't show that its peak could be seen. A small v is a vacancy.", "lab_check": "This method missed its lab check, whose mark was a mean miss of 25%. On 36 shifts of a host's atom with one or two known bonds changed, r²SCAN's mean miss was 0.63 eV, or 56% of the measured shifts' mean size (59% in HSE06 and 52% in PBEsol). Of the 34 that were measured at 0.3 eV or more, it gave 33 the right sign and 1 almost no shift, but it gave the smaller shift of Si–H in silicon the wrong sign. All are lines of O, C, Si, Ge or As, so no metal's line was checked, and none was measured at a lone defect in a bulk crystal. They are of the same bond at a surface, at an interface or in a film, where its strain, screening and charge differ. Our shift was too large in 13 of the 14 where our defect was charged (mostly O–H), and too small in 15 of the 22 where it was neutral. On 6 shifts between two forms of a guest, mostly in heavily doped or implanted samples, r²SCAN's mean miss was 2.55 eV (89%), with every sign right. Most of that miss is from two shifts in SiO₂ between forms of opposite charge, which it made about 2.5 times too large.", "known_error": "In our tests in r²SCAN, a cell about twice as large moved 35 shifts at 16 charged defects by a mean 0.02 eV (1.5% of their mean size) and at most 0.08, and 12 shifts at 6 neutral ones by a mean 0.04 eV (6%) and at most 0.15, at a deep defect in silicon. A cutoff of 600 eV with harder PAW files for the light elements moved 20 shifts by a mean 0.01 eV (0.7%). Like atoms' core levels in the perfect cells differ by up to 0.04 eV, and mostly by under 0.01, so a shift of under 0.1 eV means little. Searching 61 defects again, with three times the random moves, found a lower state at 7 of their 183 stable charges (4%).", "notes": ["Ti's own line isn't given, as this defect is the reference for Ti's other forms in this crystal."], "lines": [{"line": "O 1s", "atom": "O4", "which": "the O whose bonds the defect changes most, or one of several such, which is on or near a site of its own, 2.0 Å from the nearest part of the defect", "neighbours_in_r²SCAN": "1 Ti at 1.97 Å and 3 In at 2.22 to 2.32 Å", "Bader_charge_in_r²SCAN_e": -1.26, "against": "the line of O in the perfect crystal", "shift_eV": {"r²SCAN": 0.41, "HSE06": 0.44, "PBEsol": 0.38}, "agreement_between_methods": "The three methods agree on the sign. They span 0.06 eV, or 15% of their mean size.", "parts_in_r²SCAN_eV": {"initial_state": 0.55, "screening": -0.14}, "alignment_and_images_included_in_r²SCAN_eV": 0.24, "reference_sites_in_r²SCAN": [{"neighbours": "4 In at 2.13 to 2.23 Å", "Bader_charge_e": -1.29}]}, {"line": "In 3d", "atom": "In10", "which": "of the In at and around the defect, the one with the largest initial-state shift, which is on or near a site of its own, 3.4 Å from the nearest part of the defect", "neighbours_in_r²SCAN": "6 O at 2.16 to 2.28 Å", "Bader_charge_in_r²SCAN_e": 1.94, "against": "the line of In on the same kind of site in the perfect crystal", "shift_eV": {"r²SCAN": 0.4, "HSE06": 0.42, "PBEsol": 0.38}, "shift_from_the_mean_line_of_all_its_sites_eV": {"r²SCAN": 0.36, "HSE06": 0.37, "PBEsol": 0.34}, "agreement_between_methods": "The three methods agree on the sign. They span 0.04 eV, or 10% of their mean size.", "parts_in_r²SCAN_eV": {"initial_state": 0.42, "screening": -0.02}, "alignment_and_images_included_in_r²SCAN_eV": 0.23, "reference_sites_in_r²SCAN": [{"is_this_atom's": true, "share": 0.25, "neighbours": "6 O at 2.18 Å", "Bader_charge_e": 1.94, "shift_from_the_mean_eV": -0.04}, {"share": 0.75, "neighbours": "6 O at 2.13 to 2.23 Å", "Bader_charge_e": 1.93, "shift_from_the_mean_eV": 0.01}]}], "structure_in_r²SCAN": {"shape": "One Ti lies on a 6-fold site of In, with 6 O at 1.94 to 2.16 Å. The site of In that holds Ti is of kind 2 of 2, which has 6 O at 2.13 to 2.23 Å in the perfect crystal.", "largest_force_eV_per_Å": 0.03, "triplet_above_the_closed_shell_at_this_structure_and_k_point_eV": 2.34, "nearest_and_most_shifted_atoms": {"columns": "atom, x, y and z (Å from the defect's middle), Bader charge (e), and initial-state shift (eV; In 3d and O 1s) from its own site in the perfect crystal, or for one of the defect's own atoms from its reference", "rows": ["Ti1 0.000 0.000 0.000 +2.31 –", "O2 1.402 0.869 -1.012 -1.26 +0.54", "O3 1.402 -0.869 1.012 -1.26 +0.54", "O4 -0.656 -1.216 -1.405 -1.26 +0.55", "O5 -0.656 1.216 1.406 -1.26 +0.55", "O6 -1.214 -1.365 1.151 -1.28 +0.33", "O7 -1.214 1.366 -1.150 -1.28 +0.33", "In8 0.292 2.186 -2.534 +1.93 +0.35", "In9 0.292 -2.186 2.535 +1.93 +0.35", "In10 -2.225 0.011 -2.523 +1.94 +0.42", "In11 -2.224 -0.010 2.523 +1.94 +0.42", "In12 -2.226 2.531 0.315 +1.93 +0.37", "In13 -2.226 -2.531 -0.315 +1.93 +0.37", "In14 2.834 0.017 2.532 +1.94 +0.36", "In15 2.834 -0.017 -2.532 +1.94 +0.36", "In16 0.325 2.864 2.520 +1.93 +0.40", "In17 0.325 -2.864 -2.519 +1.93 +0.40", "O18 -0.883 -4.051 -1.113 -1.28 +0.40"]}, "primitive_cell_Å": ["5.0785 5.0785 5.0785", "5.0785 -5.0785 -5.0785", "-5.0785 5.0785 -5.0785"], "supercell_matrix": [[-1, 1, 0], [-1, -1, -2], [-1, -2, -1]], "nearest_image_Å": 14.4}, "run_times": ["r²SCAN relaxation in VASP, with core levels and a triplet's single point (160 atoms): 1,177 s on 16 vCPUs (AMD EPYC).", "r²SCAN relaxation of the perfect cell in VASP, with core levels and Bader charges (160 atoms): 545 s on 16 vCPUs (AMD EPYC).", "r²SCAN single point in VASP, and its Bader charges in critic2, 2 runs (160 atoms): 946 to 965 s each on 16 vCPUs (AMD EPYC).", "r²SCAN single points without a core hole and with each, in VASP, from a semilocal warm-up, 3 runs (160 atoms): 1,473 to 2,890 s each on 16 vCPUs (AMD EPYC).", "HSE06 single point without a core hole, in VASP, from a semilocal warm-up, 2 runs (160 atoms): 1,614 to 2,934 s each on 16 vCPUs (AMD EPYC, Intel Xeon).", "HSE06 single point with a core hole, in VASP, from a semilocal warm-up, 5 runs (160 atoms): 1,408 to 2,764 s each on 16 vCPUs (AMD EPYC, Intel Xeon).", "PBEsol single points without a core hole and with each, in VASP, from a semilocal warm-up, 3 runs (160 atoms): 446 to 1,126 s each on 16 vCPUs (AMD EPYC).", "PBEsol single point without a core hole, in VASP, from a semilocal warm-up (160 atoms): 215 s on 16 vCPUs (AMD EPYC)."]}